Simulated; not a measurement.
{"material": "amorphous Si₂₃As₁₁Se₅₈Te₈", "family": "selector and phase-change alloys", "design": {"base": "Se", "second": "Te", "second_percent": 8, "third": "As", "third_percent": 11, "fourth": "Si", "fourth_percent": 23}, "nominal_atomic_percent": {"As": 11.0, "Se": 58.0, "Si": 23.0, "Te": 8.0}, "method": "One cell of this glass, which learned potentials quenched from the melt and DFT then relaxed. One cell's values scatter about the glass's. The melts were cooled under a load, which was chosen to bring six trial glasses near their measured densities. So fast a quench leaves more disorder than a real glass has, and the composition may really crystallise or unmix. VASP then calculated the cells in r²SCAN+rVV10 at one k-point, without spin. A learned potential proposes how the ions follow a strain or a field, and directions in which it slides are pinned. That can leave one cell's modulus a fifth too high. The moduli are Voigt's averages, an upper bound. Neighbours are counted within 0.4 Å of the sum of their covalent radii but not across four-membered rings, and their means are over the atoms. The mean bond length averages each kind of bond's median. The formation energy is from the elements' crystals and molecules, with no correction. The electrons' responses are plain r²SCAN's. The spectrum is of independent electrons on a finer mesh, with the empty bands raised by HSE06's shift. Tauc's line is fitted where α is 100,000 to 400,000 per cm. The index is at 1550 nm, from that spectrum alone. The index leaves out the defects' absorption, below the Tauc gap or under 0.25 eV in r²SCAN. A nearly gapless cell's index can be a fifth from the others'.", "check_against_measurements": {"summary": "Against measurements on chalcogenide films and glasses, this method's mean error, and its root-mean-square error in a change, were: density 3% low and 4% (32 cases, and 1 with no value); Young's modulus 14% low and 20% (32 cases); index 7% high and 11% (18 cases); dielectric constant κ 4% high and 24% (8 cases, and 2 with no value); Tauc gap 22% low and 29% (27 cases). Over amorphous materials of all sorts, they were 1% high and 2% for 50 bond lengths, and 1% high and 13% for 53 coordination numbers. Between like materials the Tauc gap did no better than predicting no change. There were too few cases to judge dielectric constant κ. No formation energy or thermal conductivity was compared.", "properties": {"density": {"bar": "met", "least_change_taken_as_resolved": "10%"}, "Young's modulus": {"bar": "missed, with an error in a change of 20%, against a bar of 13% and 44% for predicting no change", "least_change_taken_as_resolved": "22%"}, "refractive index": {"bar": "missed, with an error in a change of 11%, against a bar of 3.5% and 22% for predicting no change", "least_change_taken_as_resolved": "13%"}, "mean bond length": {"bar": "missed, with an error in a change of 2.7% among films, against a bar of 2% and 22% for predicting no change", "least_change_taken_as_resolved": "4%"}, "mean coordination number": {"bar": "missed, with an error in a change of 13% (15% among films), against a bar of 10% and 69% for predicting no change", "least_change_taken_as_resolved": "17%"}}, "failed": {"Tauc gap, between like materials": "an error in a change of 29%, against a bar of 9% and 24% for predicting no change"}}, "atoms_in_the_cell": {"As": 12, "Se": 59, "Si": 23, "Te": 8}, "density_g_per_cm3": 3.693, "youngs_modulus_gpa": 11.035, "mean_coordination": 2.569, "mean_bond_length_angstrom": 2.354, "formation_energy_ev_per_atom": -0.268, "bulk_modulus_gpa": 8.451, "shear_modulus_gpa": 4.302, "failures": [], "structure_from_the_learned_potential": {"cubic_cell_side_angstrom": 14.681, "positions_angstrom": {"As": [[10.607, 1.376, 14.062], [0.763, 8.106, 4.683], [14.149, 10.072, 1.773], [12.159, 1.442, 4.772], [11.78, 10.607, 1.66], [11.32, 7.32, 14.567], [2.251, 10.619, 10.037], [12.579, 7.281, 10.097], [9.112, 0.195, 6.595], [6.734, 4.87, 9.882], [8.226, 3.869, 4.232], [12.545, 12.895, 2.417]], "Se": [[6.32, 3.389, 5.696], [10.776, 4.46, 10.238], [4.083, 0.593, 9.607], [8.266, 11.826, 2.273], [1.176, 1.186, 11.771], [12.949, 1.928, 13.806], [7.756, 6.071, 8.023], [0.836, 13.614, 8.811], [11.582, 11.182, 7.591], [3.567, 11.954, 11.622], [2.747, 0.174, 5.897], [2.997, 5.431, 12.038], [8.079, 11.575, 7.39], [8.373, 8.339, 1.619], [14.162, 13.215, 0.647], [7.108, 4.804, 2.27], [6.513, 14.471, 0.267], [1.531, 3.199, 0.049], [10.226, 14.39, 8.679], [5.153, 13.544, 3.608], [9.869, 11.348, 10.868], [11.849, 10.601, 13.908], [4.557, 2.336, 2.187], [8.931, 4.096, 13.144], [13.129, 3.661, 4.651], [13.623, 0.203, 6.329], [0.066, 6.295, 9.797], [6.915, 13.447, 10.666], [9.98, 0.834, 11.818], [7.307, 10.704, 13.405], [12.957, 1.523, 9.872], [13.074, 13.26, 11.789], [4.887, 2.537, 13.09], [0.794, 1.147, 2.811], [13.651, 7.714, 1.979], [13.229, 9.643, 10.499], [10.102, 9.553, 4.746], [10.52, 13.718, 0.01], [10.147, 13.413, 4.9], [6.579, 6.931, 12.699], [0.279, 9.675, 7.891], [12.213, 7.342, 7.69], [6.445, 9.705, 10.2], [12.596, 5.665, 13.326], [1.318, 2.681, 8.208], [4.751, 11.086, 1.188], [9.849, 7.597, 12.553], [3.025, 14.299, 0.271], [4.771, 6.7, 5.647], [1.127, 6.315, 6.32], [4.305, 12.242, 7.96], [9.137, 6.064, 4.798], [3.861, 8.993, 13.231], [4.638, 4.611, 8.7], [4.274, 5.697, 0.595], [10.588, 5.494, 1.328], [2.101, 4.258, 3.813], [6.314, 9.875, 4.442], [10.416, 2.214, 6.262]], "Si": [[13.587, 0.824, 11.943], [6.094, 11.579, 2.97], [9.325, 2.928, 11.212], [9.939, 11.441, 6.043], [5.944, 5.24, 6.945], [9.856, 12.153, 8.736], [3.415, 4.109, 13.85], [2.31, 2.71, 2.149], [4.716, 1.176, 0.213], [0.518, 2.746, 4.444], [0.871, 1.443, 6.323], [12.458, 12.788, 13.9], [10.559, 5.472, 12.262], [4.796, 13.341, 1.326], [0.48, 1.09, 9.602], [6.022, 9.123, 12.375], [8.815, 6.278, 2.532], [4.746, 13.12, 10.067], [14.485, 7.353, 7.814], [4.383, 6.783, 13.261], [7.625, 11.352, 11.243], [8.336, 9.827, 3.338], [2.937, 14.09, 8.022]], "Te": [[7.515, 2.391, 9.6], [1.905, 10.105, 5.923], [13.978, 11.354, 4.112], [2.698, 8.263, 2.958], [4.756, 8.655, 7.309], [0.701, 9.537, 11.898], [1.219, 6.874, 1.06], [3.303, 8.105, 9.564]]}}, "structure_relaxed_by_dft": {"cubic_cell_side_angstrom": 14.81, "positions_angstrom": {"As": [[10.806, 1.443, 14.211], [0.861, 8.403, 4.622], [14.242, 10.196, 1.756], [12.221, 1.376, 4.799], [11.87, 10.725, 1.77], [11.511, 7.378, 14.713], [2.275, 10.572, 9.908], [12.793, 7.307, 10.262], [9.191, 0.141, 6.667], [6.828, 4.966, 9.866], [8.142, 3.815, 4.071], [12.644, 13.003, 2.494]], "Se": [[6.235, 3.361, 5.508], [10.759, 4.53, 10.409], [4.075, 0.554, 9.622], [8.344, 11.947, 2.345], [1.213, 1.11, 11.808], [13.155, 1.911, 13.888], [8.061, 5.64, 7.883], [0.827, 13.72, 8.799], [11.609, 11.285, 7.832], [3.571, 11.941, 11.538], [2.727, 0.204, 5.895], [3.136, 5.529, 12.077], [8.128, 11.778, 7.57], [8.518, 8.492, 1.779], [14.23, 13.314, 0.651], [7.121, 4.991, 2.194], [6.499, 14.651, 0.212], [1.515, 3.236, 14.781], [10.275, 14.589, 8.796], [5.204, 13.751, 3.58], [9.92, 11.617, 11.096], [11.738, 10.756, 14.149], [4.531, 2.408, 2.131], [9.023, 4.145, 13.402], [13.192, 3.578, 4.556], [13.749, 0.185, 6.325], [0.174, 6.458, 9.754], [6.88, 13.552, 10.757], [10.103, 0.915, 11.978], [7.357, 10.88, 13.61], [13.093, 1.47, 9.974], [13.167, 13.337, 11.931], [4.864, 2.583, 13.175], [0.839, 1.139, 2.776], [13.842, 7.811, 2.104], [13.327, 9.677, 10.829], [10.102, 9.66, 4.943], [10.622, 13.917, 0.008], [10.308, 13.475, 5.045], [6.698, 7.041, 12.965], [0.097, 9.786, 7.642], [12.242, 7.46, 7.889], [6.664, 9.746, 10.428], [12.696, 5.622, 13.516], [1.274, 2.681, 8.243], [4.785, 11.229, 1.25], [10.008, 7.651, 12.741], [3.028, 14.441, 0.256], [5.06, 6.921, 5.788], [0.744, 6.404, 6.095], [4.324, 12.371, 7.909], [9.223, 5.894, 4.79], [3.946, 9.098, 13.371], [4.769, 4.603, 8.645], [4.228, 5.756, 0.562], [10.705, 5.622, 1.403], [1.999, 4.314, 3.751], [6.335, 10.125, 4.568], [10.457, 2.177, 6.262]], "Si": [[13.756, 0.755, 12.036], [6.148, 11.767, 3.015], [9.35, 2.999, 11.444], [9.999, 11.541, 6.248], [6.072, 5.187, 6.863], [9.901, 12.352, 8.935], [3.4, 4.185, 13.912], [2.277, 2.767, 2.089], [4.696, 1.22, 0.166], [0.491, 2.732, 4.412], [0.848, 1.466, 6.335], [12.517, 12.901, 14.048], [10.643, 5.494, 12.467], [4.811, 13.489, 1.306], [0.484, 1.048, 9.634], [6.132, 9.226, 12.599], [8.89, 6.368, 2.568], [4.733, 13.189, 10.044], [14.518, 7.489, 7.766], [4.463, 6.884, 13.389], [7.67, 11.513, 11.44], [8.371, 9.988, 3.496], [2.936, 14.201, 8.003]], "Te": [[7.422, 2.415, 9.998], [2.212, 9.955, 6.193], [14.158, 11.537, 4.074], [2.851, 8.032, 3.037], [5.494, 8.498, 7.763], [0.793, 9.594, 11.9], [1.192, 7.046, 0.997], [3.436, 8.179, 9.577]]}}, "run_times": ["melt and quench on a learned NEP in LAMMPS, and an anneal on PET-MAD-S 1.6, 6 runs (98 to 102 atoms): 612 to 1,436 s each on 4 vCPUs (AMD EPYC, Intel Xeon).", "r²SCAN+rVV10 relaxation in VASP, 6 runs (98 to 102 atoms): 363 to 2,121 s each on 16 vCPUs (AMD EPYC, Intel Xeon).", "r²SCAN response to a field in VASP, 4 runs (98 to 102 atoms): 873 to 1,876 s each on 16 vCPUs (AMD EPYC, Intel Xeon).", "r²SCAN+rVV10 force constants in VASP, 3 runs (98 to 102 atoms): 683 to 791 s each on 16 vCPUs (AMD EPYC).", "r²SCAN+rVV10 elastic constants in VASP, 5 runs (98 to 102 atoms): 705 to 1,114 s each on 16 vCPUs (AMD EPYC, Intel Xeon).", "HSE06 levels in VASP, 4 runs (98 to 102 atoms): 142 to 298 s each on 16 vCPUs (AMD EPYC, Intel Xeon).", "r²SCAN optical spectrum in VASP, 4 runs (98 to 102 atoms): 420 to 850 s each on 16 vCPUs (AMD EPYC, Intel Xeon).", "r²SCAN+rVV10 elastic constants in VASP, with no result: 761 s on 16 vCPUs (Intel Xeon)."]}